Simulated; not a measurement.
{"formula": "PbFeF5", "space_group": "C2/c", "property": "effective masses", "method": {"name": "r²SCAN+U without spin–orbit coupling or phonons, as the bare bands' conductivity masses, averaged over each edge's carriers at 300 K", "program": "The DFT code and BoltzTraP2 26.3.1"}, "notes": ["A carrier's mass is the harmonic mean over directions.", "The distance to the next band is the least at one k-point, among the states within 0.1 eV of the edge.", "Spin–orbit coupling on its heavy atoms can change the masses markedly.", "The moments are held in their order, which a real crystal may have lost at 300 K. Another order, even of nearly the same energy, can halve or double a heavy mass.", "Values are capped at 50 mₑ. A heavier mass is only rough, and the interpolation's noise can make it far too light.", "These masses can depend strongly on the U, and with the same U two codes differed by a quarter in one of our tests. Real carriers in such a crystal may hop as small polarons, which are left out.", "Coordinates of k are in the reciprocal axes of the conventional cell.", "The remaining notes are on the crystal's structure and ground state.", "In our tests on five chlorides and bromides, the gap in r²SCAN with a U was up to 1.5 eV too narrow. We have tested no fluoride, whose gap may be several eV too narrow.", "r²SCAN+U can choose the wrong magnetic order, or give one to a crystal that really has none."], "caution": "Some of these results are doubtful; see the notes after them.", "structure": {"cell": {"a": 8.928, "b": 6.832, "c": 7.845, "beta": 110.97}, "sites": [["Pb", "4e", 0, 0.4658, 0.25], ["Fe", "4a", 0, 0, 0], ["F", "4e", 0, 0.0562, 0.25], ["F", "8f", -0.0328, 0.2803, 0.9484], ["F", "8f", 0.2238, -0.0415, 0.5871]], "relaxed_in": "r²SCAN+U (U = 2.5 eV on Fe)", "starting_structure": "a calculated one from the Alexandria database"}, "values": {"electron_mass_mₑ": 35, "electron_masses_by_direction_mₑ": {"along b": 13, "at 3° from c": "over 50", "at 3° from the normal to the bc plane": "over 50"}, "electron_density_of_states_mass_mₑ": 24, "effective_density_of_conduction_states_at_300_K_per_cm3": 2.9e+21, "conduction_bottom_at": "zone-boundary point k = (1, 0, −0.5)", "distance_to_the_next_conduction_band_of_its_spin_eV": 0.13, "hole_mass_mₑ": 1.5, "hole_masses_by_direction_mₑ": {"at 13° from the normal to the bc plane": 0.87, "along b": 1.6, "at 13° from c": 3.9}, "hole_density_of_states_mass_mₑ": 2.2, "effective_density_of_valence_states_at_300_K_per_cm3": 8.3e+19, "valence_top_at": "zone-boundary point k = (1, 0, −0.5)", "distance_to_the_next_valence_band_of_its_spin_eV": 0.64}, "ground_state": {"method": "r²SCAN+U", "program": "dft", "energy_above_hull_meV_per_atom": 35, "magnetic_order": "antiferromagnetic"}, "notes_on_the_results": {"notes": ["Electrons, whose edge lies at the zone-boundary point k = (1, 0, −0.5): 13.1 mₑ along b, 120 at 3° from c and 1800 at 3° from the normal to the bc plane, with a harmonic mean of 35.2. Their density-of-states mass, with all bands and valleys, is 23.7 mₑ. At the edge's own wavevector, the next band of its spin lies 0.19 eV higher. Among the states within 0.1 eV of the edge, that vertical distance falls to about 0.13 eV."], "on_the_method": {"known_error": "We have no test on magnets or on bands as narrow as its electrons', whose masses depend strongly on the functional and the U, and whose real carriers often hop as small polarons."}}, "run_times": {"this_property": ["r²SCAN+U single point with band energies, 5 runs (14 atoms, 192 k-points, spin-polarised): from 27 s (bands at 121 k-points) to 76 s (bands at 320 k-points) on 16 vCPUs (Intel Xeon), summing to 4.6 min.", "BoltzTraP2, band interpolation and Boltzmann transport (14 atoms, 10 bands, 647 irreducible k-points): 10 s on 4 vCPUs (AMD EPYC).", "Together these used 75 vCPU-minutes."]}}